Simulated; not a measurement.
{"formula": "SrAg2SiSe2S2", "space_group": "C2", "property": "electric field gradients and quadrupole couplings", "method": {"name": "r²SCAN", "program": "dft", "known_error": "In our tests on 74 crystals, 83 quadrupole couplings of various elements lay typically 10% from the measured ones, and within 25% four times in five, though small ones can be far off."}, "notes": ["The gradients are for atoms at rest. Vzz is the tensor's principal value of largest size. A coupling is the size of eQVzz/h, for the isotope's tabulated quadrupole moment Q (Stone, IAEA, INDC(NDS)-0833, 2021).", "The remaining notes are on the crystal's structure and ground state.", "r²SCAN puts Cu's and Ag's filled d levels too high, so such a compound's gap is typically 0.6 to 1.1 eV too narrow, and can close."], "caution": "Some of these results are doubtful; see the notes after them.", "values": {"sites": {"Ag": {"Vzz_1e21_V_per_m2": -11.6, "asymmetry": 0.88}, "Sr": {"Vzz_1e21_V_per_m2": -3.44, "asymmetry": 0.21, "isotope": "87Sr", "quadrupole_coupling_size_MHz": 25.3, "highest_NQR_line_MHz": 4.21}, "Si": {"Vzz_1e21_V_per_m2": 1.04, "asymmetry": 0.49}, "Se": {"Vzz_1e21_V_per_m2": 22.2, "asymmetry": 0.72}, "S": {"Vzz_1e21_V_per_m2": 9.57, "asymmetry": 0.66, "Vzz_axis": "towards a neighbouring Si", "isotope": "33S", "quadrupole_coupling_size_MHz": 16.1, "highest_NQR_line_MHz": 8.59}}}, "structure": {"cell": {"a": 10.327, "b": 7.018, "c": 6.907, "beta": 131.11}, "sites": [["Ag", "4c", 0.1957, 0, 0.2095], ["Sr", "2a", 0, 0.4991, 0], ["Si", "2b", 0, 0.0152, 0.5], ["Se", "4c", 0.1589, 0.8165, 0.8476], ["S", "4c", 0.1607, 0.188, 0.4808]], "relaxed_in": "r²SCAN", "starting_structure": "a calculated one from the Open Quantum Materials Database"}, "ground_state": {"method": "r²SCAN", "program": "dft", "energy_above_hull_meV_per_atom": 22, "magnetic_order": "none"}, "notes_on_the_results": {"notes": ["By Löwdin's projections, S's p orbital along the axis of Vzz holds 1.37 electrons, and the two across it 1.71 each on average. These counts move charge from anions to cations, so they compare only between sites with like neighbours, and to about 0.03 electron. In our tests such counts followed large changes of a gradient, but not always those of about 10%.", "Where the asymmetry is near 1, Vzz's sign and axis say little."]}, "run_times": {"this_property": ["r²SCAN single point with electric field gradients (8 atoms, 6×6×6 k-mesh): 24 s on 4 vCPUs (AMD EPYC).", "r²SCAN single point (8 atoms, 6×6×6 k-mesh): 27 s on 4 vCPUs (AMD EPYC).", "Together these used 3.4 vCPU-minutes."]}}